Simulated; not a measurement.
{"material": "Nb(110) on WSi₂(110) (molybdenum disilicide structure)", "family": "metal films on ceramics with which they would react", "design": {"metal": "Nb(110)", "substrate": "WSi2(110)"}, "interface": "Nb(110) on WSi₂(110) (molybdenum disilicide structure)", "metal_structure": "bcc", "model": "A clean film on a clean face, at 0 K. It is strained to a common cell with at least six of its atoms to a layer, and never to a smaller one or a multiple of that, even where the two lattices match, so it usually meets the face at many different sites. The work of adhesion is the work to part them, or twice the metal's surface energy if that is less. The contact angle follows from it by the Young–Dupré equation.", "method": "r²SCAN+rVV10 with PAW at 450 eV, in the DFT code. The learned potential PET-MAD searched for the face's reconstruction and the film's placing, and DFT relaxed the lowest that it found, with the ceramic's lower half held and the film's outer layers rigid. There is no dipole correction. Each material's crystal and surface energy, and an insulator's band edges, were calculated once beforehand, and aren't among this design's timed runs.", "check_against_measurements": {"summary": "This method failed its check. On 45 pairs that would react, changes in the work of adhesion were 1.3 J/m² from those of liquid drops, mostly read at second hand, where 0.45 was allowed and predicting none gives 0.94. Under half of the large changes had the right sign. The drops' works were divided by 0.78, for temperature. A real drop lies on the products of its reaction, while this film lies on the unreacted crystal. The angle was not scored, and the height and any barrier are unchecked.", "properties": {}}, "work_of_adhesion_J_per_m2": 4.8, "work_to_part_J_per_m2": 4.8, "work_to_part_before_sides_relax_J_per_m2": 5.01, "work_to_part_by_PET_MAD_J_per_m2": 4.22, "given_back_as_sides_relax_J_per_m2": {"film": 0.12, "ceramic": 0.09}, "contact_angle_degrees": 20, "metal_surface_energy_J_per_m2": 2.48, "ceramic_surface_energy_mean_of_both_faces_J_per_m2": 2.69, "first_layer_above_highest_ceramic_atom_angstrom": 2.24, "first_layer_to_nearest_ceramic_atom": {"Nb–W": {"least_angstrom": 2.74, "mean_angstrom": 2.9, "film_atoms": 7, "film_atoms_near_the_least": 6, "near_means_within_angstrom": 0.35}, "Nb–Si": {"least_angstrom": 2.62, "mean_angstrom": 2.69, "film_atoms": 7, "film_atoms_near_the_least": 7, "near_means_within_angstrom": 0.35}}, "in_the_top_angstrom_of_a_cell_of_the_bare_face": "2 Si and 1 W", "area_angstrom2": 53.0, "film_principal_strains": [0.0138, -0.0273], "angle_as_laid_between_film_shortest_in_plane_bond_and_face_shortest_repeat_degrees": 23.4, "k_mesh": [6, 2, 1], "crystals": ["WSi₂ is indexed in I4/mmm, with a = 3.205 Å, c = 7.796 Å, as DFT relaxed it. It started from the Crystallography Open Database's entry 1532195, which PET-MAD relaxed first."], "structure_relaxed_by_PET_MAD": {"cell_angstrom": [[-2.279, 3.919, 0.0], [-8.969, -7.838, 0.0], [0.0, 0.0, 27.351]], "elements": ["W", "W", "W", "Si", "Si", "Si", "Si", "Si", "Si", "W", "W", "W", "Si", "Si", "Si", "Si", "Si", "Si", "W", "W", "W", "Si", "Si", "Si", "Si", "Si", "Si", "W", "W", "W", "Si", "Si", "Si", "Si", "Si", "Si", "Nb", "Nb", "Nb", "Nb", "Nb", "Nb", "Nb", "Nb", "Nb", "Nb", "Nb", "Nb", "Nb", "Nb", "Nb", "Nb", "Nb", "Nb", "Nb", "Nb", "Nb", "Nb", "Nb", "Nb", "Nb", "Nb", "Nb", "Nb"], "positions_angstrom": [[-3.369, -1.96, 5.678], [-1.139, 1.958, 5.678], [-7.878, -1.961, 5.678], [-1.088, -0.634, 5.501], [-7.827, -4.553, 5.501], [-5.597, -0.634, 5.501], [-5.652, -3.287, 5.5], [-3.421, 0.632, 5.5], [-10.16, -3.287, 5.5], [-6.739, -3.919, 7.82], [-4.509, 0.0, 7.82], [0.0, 0.0, 7.82], [-4.483, -2.607, 7.82], [-2.253, 1.312, 7.82], [-8.992, -2.607, 7.82], [-2.256, -1.312, 7.82], [-8.995, -5.231, 7.82], [-6.765, -1.312, 7.82], [-3.358, -1.972, 10.068], [-1.139, 1.963, 10.095], [-7.89, -1.948, 10.076], [-1.118, -0.661, 10.078], [-7.872, -4.561, 10.07], [-5.632, -0.662, 10.049], [-5.615, -3.262, 10.058], [-3.374, 0.642, 10.058], [-10.127, -3.256, 10.086], [-6.754, -3.862, 12.261], [-4.483, -0.064, 12.246], [-2.286, 3.923, 12.314], [-4.448, -2.691, 12.334], [-2.262, 1.284, 12.352], [-9.039, -2.489, 12.428], [-2.199, -1.433, 12.39], [-9.014, -5.196, 12.388], [-6.775, -1.25, 12.325], [-11.311, -5.275, 14.767], [-13.858, -4.062, 14.638], [-14.232, -6.863, 14.648], [-16.82, -5.855, 14.592], [-17.104, -8.774, 14.67], [-19.716, -7.68, 14.682], [-10.972, -2.561, 14.79], [-9.859, -4.469, 17.162], [-12.471, -3.36, 17.146], [-12.777, -6.141, 17.126], [-15.364, -5.011, 17.065], [-15.649, -7.821, 17.097], [-18.212, -6.716, 17.076], [-18.521, -9.516, 17.14], [-11.315, -5.305, 19.521], [-13.898, -4.186, 19.521], [-14.203, -6.985, 19.521], [-16.787, -5.865, 19.521], [-17.091, -8.664, 19.521], [-19.675, -7.544, 19.521], [-11.01, -2.506, 19.521], [-9.871, -4.466, 21.851], [-12.454, -3.346, 21.851], [-12.759, -6.145, 21.851], [-15.343, -5.025, 21.851], [-15.647, -7.824, 21.851], [-18.231, -6.705, 21.851], [-18.535, -9.504, 21.851]]}, "structure_relaxed_by_DFT": {"cell_angstrom": [[-2.279, 3.919, 0.0], [-8.969, -7.838, 0.0], [0.0, 0.0, 27.351]], "elements": ["W", "W", "W", "Si", "Si", "Si", "Si", "Si", "Si", "W", "W", "W", "Si", "Si", "Si", "Si", "Si", "Si", "W", "W", "W", "Si", "Si", "Si", "Si", "Si", "Si", "W", "W", "W", "Si", "Si", "Si", "Si", "Si", "Si", "Nb", "Nb", "Nb", "Nb", "Nb", "Nb", "Nb", "Nb", "Nb", "Nb", "Nb", "Nb", "Nb", "Nb", "Nb", "Nb", "Nb", "Nb", "Nb", "Nb", "Nb", "Nb", "Nb", "Nb", "Nb", "Nb", "Nb", "Nb"], "positions_angstrom": [[-3.369, -1.96, 5.678], [-1.139, 1.958, 5.678], [-7.878, -1.961, 5.678], [-1.088, -0.634, 5.501], [-7.827, -4.553, 5.501], [-5.597, -0.634, 5.501], [-5.652, -3.287, 5.5], [-3.421, 0.632, 5.5], [-10.16, -3.287, 5.5], [-6.739, -3.919, 7.82], [-4.509, 0.0, 7.82], [0.0, 0.0, 7.82], [-4.483, -2.607, 7.82], [-2.253, 1.312, 7.82], [-8.992, -2.607, 7.82], [-2.256, -1.312, 7.82], [-8.995, -5.231, 7.82], [-6.765, -1.312, 7.82], [-3.362, -1.971, 10.078], [-1.14, 1.963, 10.106], [-7.89, -1.95, 10.086], [-1.119, -0.668, 10.096], [-7.872, -4.56, 10.089], [-5.637, -0.656, 10.064], [-5.612, -3.268, 10.072], [-3.38, 0.645, 10.073], [-10.132, -3.248, 10.106], [-6.756, -3.866, 12.27], [-4.488, -0.059, 12.251], [-2.294, 3.925, 12.312], [-4.446, -2.692, 12.361], [-2.274, 1.286, 12.364], [-9.042, -2.486, 12.459], [-2.204, -1.438, 12.421], [-9.021, -5.192, 12.417], [-6.778, -1.248, 12.347], [-11.287, -5.28, 14.758], [-13.879, -4.062, 14.657], [-14.233, -6.877, 14.671], [-16.812, -5.841, 14.614], [-17.079, -8.738, 14.691], [-19.659, -7.659, 14.71], [-10.952, -2.558, 14.788], [-9.839, -4.486, 17.129], [-12.474, -3.341, 17.117], [-12.789, -6.107, 17.121], [-15.372, -4.992, 17.088], [-15.645, -7.811, 17.117], [-18.193, -6.716, 17.101], [-18.497, -9.543, 17.132], [-11.318, -5.304, 19.446], [-13.901, -4.185, 19.446], [-14.206, -6.984, 19.446], [-16.789, -5.864, 19.446], [-17.094, -8.663, 19.446], [-19.678, -7.544, 19.446], [-11.013, -2.505, 19.446], [-9.874, -4.465, 21.776], [-12.457, -3.345, 21.776], [-12.762, -6.144, 21.776], [-15.345, -5.024, 21.776], [-15.65, -7.824, 21.776], [-18.233, -6.704, 21.776], [-18.538, -9.503, 21.776]]}, "notes_on_the_results": {"warnings": ["By PET-MAD's energies of known phases, these two would react, by 0.47 eV an atom. This is their contact before any new phase has grown."]}, "run_times": ["search of a film's placings with PET-MAD (64 atoms): 43 s on 16 vCPUs (AMD EPYC).", "r²SCAN+rVV10 relaxation of a slab, 5 runs (28 to 64 atoms): 33 to 137 s each on 16 vCPUs (AMD EPYC, Intel Xeon)."]}